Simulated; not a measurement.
{"formula": "NbO2", "space_group": "I4_1/a", "property": "the elastic constants, and the bulk, shear and Young's moduli, in HSE06", "method": {"name": "small strains in HSE06, starting from the crystal as relaxed in HSE06", "program": "dft", "run_in": "HSE06", "as_run": ["The DFT code strained the relaxed crystal in HSE06. Its stresses are corrected for a coarse k-mesh by runs of r²SCAN."], "in_general": "The crystal is relaxed in HSE06, with D3 dispersion if its ground state is in HSE06+D3 or has layers, chains or molecules, and strained slightly along each independent direction, in its magnetic order. Each cell's atoms are relaxed on a coarse k-mesh, and r²SCAN's change of stress on a fine one corrects for that, except in magnetic, correlated or nearly gapless insulators. The moduli are Hill's means at 0 K. The DFT code relaxes the crystal and each strained cell's atoms, and gives the stresses. Our own scripts combine them and fit the constants."}, "notes": ["The DFT code strained the relaxed crystal in HSE06. Its stresses are corrected for a coarse k-mesh by runs of r²SCAN."], "values": {"bulk_modulus_in_HSE06_in_GPa": 242, "shear_modulus_in_HSE06_in_GPa": 100, "Young's_modulus_in_HSE06_in_GPa": 263}, "structure": {"origin_choice": 2, "cell": {"a": 13.711, "c": 5.938}, "sites": [["Nb", "16f", 0.1142, 0.1249, 0.4733], ["Nb", "16f", 0.1251, 0.3853, 0.2203], ["O", "16f", 0.0131, 0.3746, -0.0061], ["O", "16f", 0.0252, 0.3754, 0.5012], ["O", "16f", 0.1251, 0.0242, 0.7497], ["O", "16f", 0.1249, 0.0134, 0.2557]], "relaxed_in": "HSE06", "starting_structure": "a measured one from the Crystallography Open Database"}, "notes_on_the_results": {"notes": ["Elastic constants in GPa (atoms relaxed under strains of about 1%, x along a and y in the plane of a and b): C₁₁ = 430, C₁₂ = 106, C₁₃ = 176, C₃₃ = 409, C₄₄ = 95.2, C₆₆ = 61.6, C₁₆ = −0.1.", "A polycrystal, by Hill's mean: bulk modulus 242 GPa, shear modulus 99.6 GPa, Young's modulus 263 GPa, Poisson's ratio 0.32.", "Held at HSE06's lattice and not its own, and with its atoms relaxed, r²SCAN gives a bulk modulus of 251 GPa and a shear modulus of 92.3 GPa."]}, "run_times": {"this_calculation": ["r²SCAN relaxation in a fixed cell for the elastic constants, 5 runs (48 atoms, 160 k-points): from 3.1 min to 19 min (both of those: 8 steps) on 16 vCPUs, summing to 54 min.", "HSE06 relaxation in a fixed cell for the elastic constants, 4 runs (48 atoms, 3 k-points): from 4.4 min to 18 min (both of those: 6 steps) on 16 vCPUs, summing to 43 min.", "r²SCAN single point for the elastic constants, 4 runs (48 atoms, 3 k-points): 8 to 9 s each on 4 vCPUs (AMD EPYC), summing to 35 s.", "r²SCAN single point for the elastic constants, 4 runs (48 atoms, 160 k-points): 32 to 68 s each on 16 vCPUs (AMD EPYC), summing to 3.1 min.", "Together these used 27 vCPU-hours."]}}